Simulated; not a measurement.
{"formula": "Zr6TiNb", "space_group": "I4/mmm", "property": "magnetic ground state among collinear orders", "method": {"name": "r²SCAN", "program": "dft", "known_error": "On metals with no moment on V to Ni or in an f shell in our tests, it told rightly whether a magnet has a net moment or is an antiferromagnet in 4 of 7, gave moments to 7 of 18 that have no magnetic order, and made weak magnets' moments several times too large. Its competing phases and elements may have used any of our builds. Put on one zero, their energies agreed within 0.13 meV per atom in nine of ten, but about one magnetic run in fifty ended in another state."}, "notes": ["The moments are spins alone, and a site's is that within a sphere whose radius is about 0.4 of its atom's shortest bond.", "A label such as Zr1 counts that element's sites, in the structure's order.", "r²SCAN can give a metal moments that are too large, or that the real one lacks, and can choose the wrong order."], "caution": "Some of these results are doubtful; see the notes after them.", "values": {"magnetic_order": "antiferromagnetic", "kind_of_order_is_decided_in_this_method": true, "net_moment_μB_per_formula_unit": 0.0, "site_moments_μB": {"Zr1": [0.34, -0.34], "Zr2": [0.1, -0.1], "Ti": [1.38, -1.38], "Nb": [0.8, -0.8]}, "list_of_orders": [{"order": "the ground state's order (spins opposed in all of the Nb–Ti pairs at 3.41 Å, none of the Ti–Ti pairs at 4.82 Å and none of the Nb–Ti pairs at 7.56 Å)", "energy_meV_per_magnetic_atom": -12.7}, {"order": "Nb opposed to Ti (spins opposed in all of the Nb–Ti pairs at 3.41 Å, none of the Ti–Ti pairs at 4.82 Å and all of the Nb–Ti pairs at 7.56 Å)", "energy_meV_per_magnetic_atom": 0}, {"order": "spins opposed in half of the Ti–Ti pairs at 4.82 Å (no moment on Nb)", "energy_meV_per_magnetic_atom": 57}]}, "structure": {"cell": {"a": 4.819, "c": 15.116}, "sites": [["Zr", "4e", 0, 0, 0.251], ["Zr", "8g", 0, 0.5, 0.114], ["Ti", "2a", 0, 0, 0], ["Nb", "2b", 0, 0, 0.5]], "relaxed_in": "r²SCAN", "starting_structure": "a calculated one from the Alexandria database"}, "ground_state": {"method": "r²SCAN", "program": "dft", "energy_above_hull_meV_per_atom": 91}, "notes_on_the_results": {"notes": ["By their coarse meshes of k-points, the list's energies can be several meV off.", "Spins are opposed in all of the Nb–Ti pairs at 3.41 Å and in none of the Nb–Nb pairs at 4.82 Å. The spins form alternating (100) layers, 2.4 Å apart.", "This is the lowest state found from ten collinear starts. The list's distances and energies, per Ti or Nb atom, are from rougher runs with fewer k-points, on the structure relaxed from parallel spins. With the full k-points, and relaxed only where that promised a gain, this state lies 11.2 meV per Ti or Nb atom below the state that parallel spins led to. Relaxing this order promised next to no gain, so its structure is the one to which the parallel start relaxed. Some spins of a parallel start turned over by themselves, so there is no relaxed parallel state to compare with. The list leaves out further states, from +68 up."]}}